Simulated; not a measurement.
{"material": "VRh₃ on GaN(10-10)", "family": "contacts to nitride semiconductors", "design": {"semiconductor": "GaN", "face": "(10-10)", "contact": "VRh3"}, "name": "VRh₃ on GaN(10-10)", "semiconductor": "GaN", "semiconductor_face": "(10-10)", "contact": "VRh3", "contact_structure": "relaxed from COD 1523066", "contact_space_group": "Pm-3m", "spin": "none, so any magnetic order is left out", "terminating_element": null, "segregated_element": null, "method": "Periodic cells of alternating semiconductor and contact, each with two interfaces and its own orientation of the contact, which takes the strain. The learned potential PET-MAD chose each cell's endings and arrangement. Our DFT code then relaxed all but the semiconductor's middle in r²SCAN (PAW, 480 eV). A barrier joins r²SCAN's Fermi level to the bulk's HSE06 band edges through the electrostatic potential in that middle, with spin–orbit coupling in the valence edge. It and the interface energy are means of the cell's two interfaces. The interface energy is against the bulk semiconductor and the strained contact, whose strain energy is the learned potential's, at the chemical potentials given, which are in the middle of any range that is left free, and against the pure element for any added atoms. That with no reservoir has each cell at the potentials that favour it least, of those that the two crystals allow. A relaxation has settled once its forces are under 0.12 eV/Å and the next step promises under 0.03 eV, or once they are under 0.35 eV/Å and two steps have gained under 0.03 eV.", "check_against_measurements": {"summary": "This method failed its comparison with measurements on such contacts. Against published electron barriers of 13 contacts on GaN and AlN, it was 1.16 eV off (root mean square), though studies of n-type and p-type layers differ by more than that among themselves. Within one study, the difference between two contacts was 1.00 eV off, which is worse than the 0.42 eV of predicting none. AlGaN₂, BN, most compounds and interface energies are unchecked. That comparison came before the search was made to favour stoichiometric faces, and a rerun of most of its cases was still worse than predicting none. The calculated gaps of GaN and AlN are 3.15 and 5.61 eV, against a measured 3.43 (Liu et al., MRS Proceedings) and 6.02 (Physical Review B 82, 075208, 2010). So these values are this method's, and aren't known to be a real contact's.", "properties": {}}, "notes": ["with one cell, the barrier is that of the arrangement found, and another search could give a different one", "every interface is clean and at 0 K; the search lets the outer 3 to 4 Å of each crystal mix, which for a reactive metal can take up most or all of the contact, as that may be only 11 Å thick", "the search is short and can miss the lowest arrangement, and the barriers have no image lowering or band bending", "the k-mesh is shifted to leave out the zone's centre, so states at a band's very edge aren't sampled; a negative barrier means that the Fermi level lies in the band, and its size is rough", "VASP supplied the band edges' small steps from the k-mesh to the true extrema, and the spin–orbit shift", "in choosing the cells, any more or less N than a stoichiometric face has was priced at whichever end of the semiconductor's range of chemical potentials favours it least"], "electron_barrier_eV": 0.88, "hole_barrier_eV": 2.27, "hse06_band_gap_eV": 3.15, "interface_energy_J_per_m2": 1.93, "interface_energy_with_no_reservoir_J_per_m2": 2.02, "values_are": "means over the cells", "cells_without_a_result": 0, "barrier_standard_error_eV": 0.27, "barrier_standard_error_is": "from the 0.27 eV by which such a contact's cells usually scatter", "chemical_potentials_against_the_elements_eV": {"Ga": -0.65, "N": -0.65, "V": -0.83, "Rh": -0.28}, "cells": [{"contact_face": "(111)", "contact_strains_percent": [3.5, -2.7], "area_angstrom2": 49.7, "formula": "Ga54N54Rh40V14", "electron_barrier_eV": 0.88, "hole_barrier_eV": 2.27, "interface_energy_J_per_m2": 1.93, "rough_electron_barriers_at_the_semiconductors_upper_and_lower_faces_from_the_field_in_its_middle_eV": [0.83, 0.93], "k_mesh": [6, 4, 1], "largest_force_eV_per_angstrom": 0.1, "relaxation_settled": true, "thickest_mixed_layer_angstrom": 0.0, "contact_atoms": 54, "contact_atoms_over_3.6_angstrom_from_the_semiconductors": 40, "structure_from_the_learned_potential": {"lattice_angstrom": [[0.0, 5.194, 0.0], [-9.565, 0.0, 0.0], [-0.797, -2.237, 40.21]], "species": ["V", "V", "Rh", "Rh", "Rh", "Rh", "Rh", "Rh", "Rh", "Rh", "Rh", "Rh", "V", "Rh", "V", "Ga", "Ga", "N", "N", "Ga", "N", "N", "Ga", "Ga", "N", "Ga", "N", "N", "Ga", "N", "N", "Ga", "Ga", "Ga", "N", "Ga", "N", "Ga", "N", "N", "N", "N", "Ga", "Ga", "Ga", "Ga", "N", "Ga", "N", "Ga", "N", "Ga", "N", "Ga", "N", "Ga", "N", "Ga", "N", "Ga", "N", "Ga", "N", "Ga", "N", "Ga", "N", "Ga", "N", "Ga", "N", "Ga", "N", "Ga", "N", "Ga", "N", "Ga", "N", "Ga", "N", "Ga", "N", "Ga", "N", "Ga", "N", "Ga", "N", "Ga", "N", "Ga", "N", "Ga", "Ga", "Ga", "N", "N", "N", "N", "Ga", "N", "Ga", "N", "Ga", "Ga", "N", "Ga", "N", "Ga", "N", "N", "Ga", "N", "Ga", "Ga", "N", "N", "Ga", "Ga", "N", "N", "Ga", "V", "Rh", "Rh", "V", "Rh", "Rh", "Rh", "Rh", "Rh", "Rh", "Rh", "Rh", "Rh", "V", "V", "V", "V", "Rh", "Rh", "Rh", "Rh", "Rh", "Rh", "V", "V", "Rh", "Rh", "Rh", "Rh", "Rh", "Rh", "V", "V", "Rh", "Rh", "Rh", "Rh", "Rh", "Rh"], "cartesian_positions_angstrom": [[-1.516, 4.098, -15.852], [-6.323, 1.371, -15.842], [-6.372, 4.129, -15.913], [-4.149, 2.586, -15.733], [-8.845, 5.171, -15.819], [-8.492, 2.57, -15.824], [-3.839, 5.234, -15.675], [-1.508, 1.535, -15.473], [-0.03, 3.505, -13.73], [-6.496, 2.73, -13.774], [-2.792, 3.592, -13.801], [-7.316, 5.313, -13.687], [-5.04, 4.866, -13.485], [-2.934, 1.008, -13.254], [-0.287, 0.552, -13.055], [-8.07, 2.634, -11.958], [-4.741, 2.568, -12.046], [-8.337, 0.671, -11.942], [-4.61, 0.587, -11.957], [-1.501, 2.817, -11.872], [-1.539, 0.774, -11.781], [-7.982, 3.235, -10.127], [-8.006, 5.188, -10.147], [-4.755, 5.147, -10.136], [-4.758, 3.19, -10.171], [-1.604, 5.222, -10.005], [-1.592, 3.278, -10.029], [-6.379, 0.612, -9.269], [-6.364, 2.571, -9.24], [-9.553, 0.649, -9.154], [-3.215, 0.634, -9.158], [-9.552, 2.596, -9.152], [-3.202, 2.581, -9.176], [-6.38, 5.183, -7.386], [-6.374, 3.222, -7.401], [-9.558, 5.193, -7.318], [-9.56, 3.24, -7.334], [-3.199, 5.185, -7.319], [-3.194, 3.231, -7.35], [-4.802, 0.635, -6.444], [-7.954, 0.638, -6.442], [-1.598, 0.638, -6.429], [-4.792, 2.591, -6.438], [-7.956, 2.594, -6.436], [-1.597, 2.593, -6.426], [-4.787, -0.0, -4.595], [-4.785, 3.237, -4.608], [-1.594, -0.001, -4.586], [-1.595, 3.239, -4.599], [-7.966, -0.0, -4.594], [-7.968, 3.238, -4.606], [-6.377, 2.599, -3.682], [-6.377, 0.642, -3.682], [-3.188, 2.599, -3.682], [-3.188, 0.642, -3.682], [0.0, 2.599, -3.682], [0.0, 0.642, -3.682], [-3.188, 0.002, -1.841], [-3.188, 3.239, -1.841], [0.0, 0.002, -1.841], [0.0, 3.239, -1.841], [-6.377, 0.002, -1.841], [-6.377, 3.239, -1.841], [-4.783, 2.599, -0.92], [-4.783, 0.642, -0.92], [-1.594, 2.599, -0.92], [-1.594, 0.642, -0.92], [-7.971, 2.599, -0.92], [-7.971, 0.642, -0.92], [-1.594, 0.002, 0.92], [-1.594, 3.239, 0.92], [-7.971, 0.002, 0.92], [-7.971, 3.239, 0.92], [-4.783, 0.002, 0.92], [-4.783, 3.239, 0.92], [-3.188, 2.599, 1.841], [-3.188, 0.642, 1.841], [0.0, 2.599, 1.841], [0.0, 0.642, 1.841], [-6.377, 2.599, 1.841], [-6.377, 0.642, 1.841], [0.0, 0.002, 3.682], [0.0, 3.239, 3.682], [-6.377, 0.002, 3.682], [-6.377, 3.239, 3.682], [-3.188, 0.002, 3.682], [-3.188, 3.239, 3.682], [-1.595, 2.599, 4.588], [-1.598, 0.645, 4.596], [-7.964, 2.599, 4.591], [-7.968, 0.645, 4.6], [-4.785, 2.598, 4.596], [-4.786, 0.642, 4.608], [-1.61, 5.196, 6.421], [-7.955, 5.198, 6.426], [-4.796, 5.192, 6.437], [-1.594, 3.241, 6.438], [-7.942, 3.243, 6.44], [-4.79, 3.235, 6.451], [-0.002, 0.655, 7.304], [-9.544, 2.606, 7.312], [-3.206, 0.635, 7.359], [-3.189, 2.59, 7.335], [-6.38, 0.634, 7.395], [-6.368, 2.592, 7.384], [-0.008, 5.211, 9.108], [-9.518, 3.27, 9.151], [-3.24, 5.177, 9.191], [-3.184, 3.23, 9.189], [-6.372, 5.188, 9.24], [-6.337, 3.233, 9.273], [-1.605, 0.666, 10.0], [-1.556, 2.614, 10.015], [-8.017, 0.704, 10.053], [-4.725, 2.541, 10.134], [-7.958, 2.675, 10.146], [-4.806, 0.577, 10.171], [-1.336, 3.314, 11.788], [-1.618, 0.128, 11.824], [-8.28, 0.378, 11.886], [-4.4, 2.458, 12.061], [-8.044, 3.239, 12.067], [-4.908, 0.495, 12.214], [-0.045, 3.369, 13.095], [-2.517, 2.295, 13.138], [-6.849, 4.487, 13.47], [-4.82, 3.282, 13.586], [-7.324, 1.929, 13.639], [-0.267, 0.833, 13.761], [-3.045, 4.924, 13.833], [-1.33, 2.957, 15.528], [-3.807, 1.785, 15.581], [-8.596, 4.389, 15.647], [-6.178, 0.483, 15.677], [-6.211, 3.083, 15.8], [-1.542, 0.387, 15.92], [-8.544, 1.799, 15.798], [-3.787, 4.31, 16.01], [-7.09, 4.366, 17.8], [-2.311, 1.729, 17.849], [-9.384, 3.044, 17.842], [-4.601, 0.443, 17.897], [-7.003, 1.7, 17.932], [-2.208, 4.233, 18.012], [-9.447, 0.436, 17.939], [-4.648, 3.01, 17.944], [-5.46, 1.769, 20.132], [-0.639, 4.394, 20.113], [-7.916, 0.438, 20.082], [-3.173, 3.008, 20.152], [-5.479, 4.384, 20.053], [-0.719, 1.817, 20.081], [-7.819, 3.035, 20.046], [-3.037, 0.414, 20.128], [-3.933, 4.338, 22.336], [-8.712, 1.682, 22.27], [-6.197, 3.074, 22.215], [-1.464, 0.494, 22.325], [-3.919, 1.674, 22.32], [-8.709, 4.249, 22.204], [-6.342, 0.474, 22.213], [-1.625, 3.121, 22.297]]}, "structure_relaxed_in_r2scan": {"lattice_angstrom": [[0.0, 5.194, 0.0], [-9.565, 0.0, 0.0], [-0.781, -2.316, 40.214]], "species": ["V", "V", "Rh", "Rh", "Rh", "Rh", "Rh", "Rh", "Rh", "Rh", "Rh", "Rh", "V", "Rh", "V", "Ga", "Ga", "N", "N", "Ga", "N", "N", "Ga", "Ga", "N", "Ga", "N", "N", "Ga", "N", "N", "Ga", "Ga", "Ga", "N", "Ga", "N", "Ga", "N", "N", "N", "N", "Ga", "Ga", "Ga", "Ga", "N", "Ga", "N", "Ga", "N", "Ga", "N", "Ga", "N", "Ga", "N", "Ga", "N", "Ga", "N", "Ga", "N", "Ga", "N", "Ga", "N", "Ga", "N", "Ga", "N", "Ga", "N", "Ga", "N", "Ga", "N", "Ga", "N", "Ga", "N", "Ga", "N", "Ga", "N", "Ga", "N", "Ga", "N", "Ga", "N", "Ga", "N", "Ga", "Ga", "Ga", "N", "N", "N", "N", "Ga", "N", "Ga", "N", "Ga", "Ga", "N", "Ga", "N", "Ga", "N", "N", "Ga", "N", "Ga", "Ga", "N", "N", "Ga", "Ga", "N", "N", "Ga", "V", "Rh", "Rh", "V", "Rh", "Rh", "Rh", "Rh", "Rh", "Rh", "Rh", "Rh", "Rh", "V", "V", "V", "V", "Rh", "Rh", "Rh", "Rh", "Rh", "Rh", "V", "V", "Rh", "Rh", "Rh", "Rh", "Rh", "Rh", "V", "V", "Rh", "Rh", "Rh", "Rh", "Rh", "Rh"], "cartesian_positions_angstrom": [[-1.462, 4.104, -15.866], [-6.351, 1.46, -15.823], [-6.374, 4.203, -15.926], [-4.181, 2.566, -15.787], [-8.847, 5.251, -15.767], [-8.502, 2.65, -15.848], [-3.823, 5.234, -15.64], [-1.559, 1.562, -15.527], [-0.038, 3.574, -13.708], [-6.558, 2.852, -13.763], [-2.828, 3.494, -13.831], [-7.236, 5.454, -13.699], [-5.002, 4.838, -13.501], [-2.873, 0.899, -13.27], [-0.197, 0.542, -13.02], [-8.081, 2.66, -11.927], [-4.775, 2.542, -12.067], [-8.278, 0.693, -11.908], [-4.628, 0.583, -11.972], [-1.502, 2.793, -11.89], [-1.483, 0.765, -11.775], [-7.986, 3.25, -10.09], [-8.0, 5.196, -10.123], [-4.763, 5.141, -10.154], [-4.766, 3.189, -10.172], [-1.599, 5.215, -10.013], [-1.598, 3.275, -10.037], [-6.371, 0.619, -9.251], [-6.362, 2.575, -9.238], [-9.557, 0.654, -9.14], [-3.217, 0.632, -9.17], [-9.562, 2.6, -9.15], [-3.21, 2.58, -9.191], [-6.376, 5.184, -7.388], [-6.373, 3.225, -7.388], [-9.561, 5.192, -7.319], [-9.564, 3.241, -7.324], [-3.2, 5.184, -7.336], [-3.196, 3.23, -7.351], [-4.798, 0.634, -6.441], [-7.954, 0.638, -6.438], [-1.602, 0.638, -6.427], [-4.791, 2.59, -6.441], [-7.958, 2.593, -6.438], [-1.602, 2.593, -6.428], [-4.787, -0.001, -4.599], [-4.785, 3.236, -4.603], [-1.596, -0.001, -4.59], [-1.596, 3.239, -4.594], [-7.966, -0.0, -4.597], [-7.968, 3.238, -4.601], [-6.377, 2.599, -3.682], [-6.377, 0.642, -3.682], [-3.188, 2.599, -3.682], [-3.188, 0.642, -3.682], [0.0, 2.599, -3.682], [0.0, 0.642, -3.682], [-3.188, 0.002, -1.841], [-3.188, 3.239, -1.841], [0.0, 0.002, -1.841], [0.0, 3.239, -1.841], [-6.377, 0.002, -1.841], [-6.377, 3.239, -1.841], [-4.783, 2.599, -0.92], [-4.783, 0.642, -0.92], [-1.594, 2.599, -0.92], [-1.594, 0.642, -0.92], [-7.971, 2.599, -0.92], [-7.971, 0.642, -0.92], [-1.594, 0.002, 0.92], [-1.594, 3.239, 0.92], [-7.971, 0.002, 0.92], [-7.971, 3.239, 0.92], [-4.783, 0.002, 0.92], [-4.783, 3.239, 0.92], [-3.188, 2.599, 1.841], [-3.188, 0.642, 1.841], [0.0, 2.599, 1.841], [0.0, 0.642, 1.841], [-6.377, 2.599, 1.841], [-6.377, 0.642, 1.841], [0.0, 0.002, 3.682], [0.0, 3.239, 3.682], [-6.377, 0.002, 3.682], [-6.377, 3.239, 3.682], [-3.188, 0.002, 3.682], [-3.188, 3.239, 3.682], [-1.596, 2.601, 4.593], [-1.599, 0.647, 4.591], [-7.965, 2.601, 4.596], [-7.968, 0.646, 4.595], [-4.787, 2.601, 4.603], [-4.786, 0.644, 4.603], [-1.617, 5.206, 6.424], [-7.961, 5.206, 6.43], [-4.801, 5.203, 6.443], [-1.601, 3.25, 6.434], [-7.947, 3.251, 6.437], [-4.796, 3.246, 6.448], [-0.008, 0.668, 7.297], [-9.551, 2.617, 7.317], [-3.21, 0.651, 7.353], [-3.198, 2.604, 7.346], [-6.387, 0.648, 7.387], [-6.374, 2.605, 7.395], [-0.025, 5.23, 9.111], [-9.528, 3.29, 9.14], [-3.249, 5.202, 9.199], [-3.196, 3.257, 9.186], [-6.381, 5.207, 9.244], [-6.349, 3.254, 9.269], [-1.615, 0.697, 9.998], [-1.567, 2.64, 10.017], [-8.029, 0.721, 10.047], [-4.734, 2.568, 10.148], [-7.973, 2.688, 10.144], [-4.817, 0.613, 10.156], [-1.347, 3.344, 11.772], [-1.616, 0.175, 11.838], [-8.308, 0.385, 11.882], [-4.438, 2.504, 12.075], [-8.075, 3.206, 12.066], [-4.951, 0.549, 12.215], [-0.07, 3.399, 13.08], [-2.496, 2.315, 13.162], [-6.898, 4.487, 13.453], [-4.801, 3.376, 13.584], [-7.315, 1.919, 13.631], [-0.246, 0.787, 13.786], [-3.074, 4.954, 13.788], [-1.253, 2.892, 15.54], [-3.76, 1.788, 15.615], [-8.558, 4.35, 15.665], [-6.124, 0.446, 15.645], [-6.192, 3.04, 15.781], [-1.556, 0.314, 15.902], [-8.527, 1.769, 15.799], [-3.739, 4.286, 16.017], [-7.031, 4.33, 17.762], [-2.254, 1.682, 17.824], [-9.349, 3.016, 17.867], [-4.59, 0.415, 17.891], [-6.981, 1.658, 17.929], [-2.203, 4.199, 18.01], [-9.443, 0.408, 17.929], [-4.65, 2.994, 17.936], [-5.431, 1.747, 20.142], [-0.606, 4.341, 20.111], [-7.902, 0.399, 20.07], [-3.144, 2.976, 20.153], [-5.454, 4.352, 20.056], [-0.702, 1.754, 20.075], [-7.8, 2.997, 20.055], [-3.034, 0.384, 20.124], [-3.909, 4.301, 22.296], [-8.713, 1.665, 22.275], [-6.162, 3.061, 22.22], [-1.452, 0.444, 22.315], [-3.898, 1.641, 22.335], [-8.681, 4.226, 22.205], [-6.333, 0.471, 22.19], [-1.584, 3.068, 22.296]]}}], "notes_on_the_results": {"notes": ["the search could add or remove atoms at the chemical potentials given, as if from a reservoir, and the interface energy includes what that gained; had the two crystals been their only source, with pure elements left over, the same cells would give 2.02 J/m², or less if those elements reacted in turn"]}, "run_times": ["structure search with the learned potential PET-MAD (162 atoms): 1,049 s on 16 vCPUs (AMD EPYC).", "r²SCAN relaxation in our DFT code (162 atoms): 571 s on 16 vCPUs (Intel Xeon).", "r²SCAN single point in our DFT code (162 atoms): 2,425 s on 16 vCPUs (Intel Xeon)."]}